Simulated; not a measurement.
{"formula": "Pb3SnTe4", "space_group": "P4/mmm", "property": "surface energy and band edges", "of": {"face": "(1 1 1)", "termination": "half a plane of SnTe, with PbTe at 0.78 Å beneath it as cut"}, "method": {"name": "r²SCAN+rVV10 on a slab, with HSE06 for the band edges that are marked so", "program": "dft", "known_error": "In our tests on ten faces, ionisation energies were on average 0.4 eV off in HSE06 and 0.8 in r²SCAN, and up to 1.1 and 1.7 too low (MgO), and seven faces' affinities 0.3 and 0.4 eV off on average, and up to 0.9 and 1.2; the surface energy is untested."}, "notes": ["The cut leaves half of one plane on each side, and a face that ends in a whole plane can have very different values.", "The cut breaks 8.2 Pb–Te (3.22 to 3.23 Å) and 3.5 Sn–Te (3.18 to 3.23 Å) bonds per nm², for the two new faces together.", "The slab is bare and stoichiometric. A learned potential (PET-OMat) chose its cut and starting positions, from which r²SCAN+rVV10 relaxed it, with its middle held. A reconstruction may have been missed.", "The remaining notes are on the crystal's structure and ground state.", "Without spin–orbit coupling, the gap in r²SCAN+rVV10 of a compound of Pb, Bi or Po can be far wider than the real one, as it is in PbTe and Bi₂Te₃.", "With spin–orbit coupling a gap in r²SCAN+rVV10 is usually too narrow, so it needn't be nearer the real one than the gap without."], "caution": "Some of these results are doubtful; see the notes after them.", "values": {"surface_energy_J_per_m2": 0.37, "ionisation_energy_eV": 4.29, "electron_affinity_eV": 3.78, "ionisation_energy_hse06_eV": 4.37, "electron_affinity_hse06_eV": 3.72, "gap_at_face_eV": 0.51, "tensile_surface_stress_averaged_over_directions_N_per_m": 0.0, "outer_atoms_move_out_from_slab_middle_A": {"Te": -0.16, "Sn": -0.35}}, "structure": {"cell": {"a": 4.563, "c": 12.904}, "sites": [["Pb", "1a", 0, 0, 0], ["Pb", "2h", 0.5, 0.5, 0.2508], ["Sn", "1b", 0, 0, 0.5], ["Te", "1c", 0.5, 0.5, 0], ["Te", "1d", 0.5, 0.5, 0.5], ["Te", "2g", 0, 0, 0.2534]], "relaxed_in": "r²SCAN+rVV10", "starting_structure": "a calculated one from the Materials Project", "slab": {"atoms": 96, "thickness_A": 18.8, "surface_cell": {"a": 6.45, "b": 26.6, "gamma": 90.0}}}, "ground_state": {"method": "r²SCAN+rVV10", "program": "dft", "energy_above_hull_meV_per_atom": 5, "magnetic_order": "none"}, "notes_on_the_results": {"notes": ["The values leave out spin–orbit coupling, which takes the crystal's gap from 0.51 to 0.00 eV, and can move both band edges. If it inverts the bands, the real face may have states that cross the gap.", "Another cut of this face gives 0.38 J/m², as the mean of its two sides."]}, "run_times": {"this_property": ["The learned potential PET-OMat, first guess at the structure, which DFT may not use (8 atoms): 9 s on 4 vCPUs (Intel Xeon).", "The learned potential PET-OMat, screening and relaxations of candidate slabs, 3 runs (at most 128 atoms): from 29 s (1 face) to 3.4 min (14 faces) on 16 vCPUs, summing to 5.0 min.", "r²SCAN+rVV10 relaxation in a fixed cell, 2 runs (8 k-points, cell with vacuum): 4 s (32 atoms, 4 steps) and 5 s (48 atoms, 6 steps) on one H100 GPU.", "r²SCAN+rVV10 relaxation in a fixed cell, 5 runs (cell with vacuum): from 9 s (8 atoms, 25 k-points, 4 steps) to 66 s (16 atoms, 15 k-points, 7 steps) on 4 vCPUs, summing to 2.5 min.", "r²SCAN+rVV10 relaxation in a fixed cell, 6 runs (cell with vacuum): from 49 s (32 atoms, 8 k-points, 6 steps) to 2.7 min (96 atoms, 4 k-points, 5 steps) on 16 vCPUs (AMD EPYC), summing to 9.1 min.", "r²SCAN+rVV10 single point, 15 runs: from 6 s (8 atoms, 147 k-points) to 48 s (16 atoms, 110 k-points) on 4 vCPUs, summing to 6.0 min.", "r²SCAN+rVV10 single point, 4 runs (cell with vacuum): from 3 s (16 atoms, 49 k-points) to 5 s (48 atoms, 15 k-points) on one H100 GPU, summing to 17 s.", "r²SCAN+rVV10 single point, 9 runs (cell with vacuum): from 19 s (32 atoms, 6 k-points) to 2.6 min (96 atoms, 10 k-points) on 16 vCPUs (AMD EPYC), summing to 9.0 min.", "r²SCAN+rVV10 single point with band energies, 6 runs (cell with vacuum): from 13 s (16 atoms, 49 k-points, bands at 17 k-points) to 4.3 min (96 atoms, 10 k-points, bands at 10 k-points) on 16 vCPUs (AMD EPYC), summing to 12 min.", "r²SCAN+rVV10 single point with band energies, 2 runs (8 atoms, bands at 1 k-point): 6 s (147 k-points) and 7 s (72 k-points) on 4 vCPUs (Intel Xeon 6975P-C).", "HSE06 single point with band energies (8 atoms, 72 k-points, bands at 1 k-point): 33 s on 16 vCPUs (Intel Xeon).", "HSE06 single point, 5 runs (cell with vacuum): from 28 s (8 atoms, 16 k-points) to 43 min (32 atoms, 6 k-points) on 16 vCPUs (AMD EPYC), summing to 1.7 h.", "HSE06 single point (64 atoms, 3 k-points, cell with vacuum): 2.0 h on 32 vCPUs (Intel Xeon).", "Together these used 99 vCPU-hours and 26 s of an H100.", "These runs were for 7 cuts of its faces together."]}}